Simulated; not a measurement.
{"formula": "ZnInGaO4", "space_group": "R3m", "property": "a dopant's or impurity's charge states, levels and formation energy", "of": {"defect": "interstitial Na"}, "series": ["Guests between the atoms in ZnInGaO4 (R3m)", "Na between the atoms in different crystals"], "results": {"r²SCAN": {"method": {"name": "r²SCAN supercell at one k-point, searched from several starting structures in PBEsol, corrected for its size, and set against HSE06's band edges, with the energies of the states that are stable or nearly so from a larger supercell of 175 atoms", "program": "VASP 6.6.1 for the supercells and the alignment of the band edges, and our DFT code for the host's permittivities, gap in HSE06 and competing phases, with our own scripts for the search, the relaxations and the size correction", "known_error": "As it's run here, against 10 measured levels of interstitials (all in Si or Ge), this method was 0.08 eV off on average, or 7% of the gap (18% at worst), where guessing mid-gap is 27% off. Any that it didn't find in the gap (2) count as at its edge. That passed our mark. The tests of the method as it's run here weren't blind: the calculation, and our rules for which values count, were refined after results on those cases had been seen, though nothing was fitted to them. Formation energies were checked only for 8 interstitial 3d metals in Si, and were 0.43 eV (16%) from measured ones on average, and mostly too low.", "formation_energies": "They are VASP's, all shifted by under 0.01 eV, which is our DFT code's difference from it on single points at a charge of +1, each with its own elements. That is because VASP's PAW files here are lighter."}, "values": {"host_band_gap_in_HSE06_eV": 3.03, "stable_charges": [1, 0], "transition_levels": [{"charges": "+1/0", "rests_on": "a hydrogen-like model with r²SCAN's band mass", "above_valence_band_eV": 3.0, "below_conduction_band_eV": 0.03, "kind": "shallow donor"}], "formation_energy_with_fermi_level_at_valence_band_top_eV": {"+1": -1.05, "0": 1.95}, "formation_energy_with_fermi_level_in_mid_gap_eV": 0.47, "growth_for_these_energies": {"favours_the_defect": "most", "chemical_potentials_from_elements_at_0_K_eV": {"Na": -1.35}, "in_equilibrium_with": ["the phases into which the crystal would decompose, in its place", "solid InO from Alexandria", "solid In₂O₃ from the Materials Project", "solid NaInO₂ from the Materials Project"]}}, "bader_charges": {"method": "Bader's partition of r²SCAN's density in our DFT code, on VASP's structures and spins, in units of e. They are usually much smaller than formal charges.", "by_the_cell's_charge": {"+1": {"guest": 0.83, "nearest_neighbours": [{"element": "Zn", "count": 3, "mean_charge": 1.3, "in_the_perfect_crystal": 1.32}, {"element": "O", "count": 6, "mean_charge": -1.32, "in_the_perfect_crystal": -1.3}]}}}, "second_code": {"method": "Our DFT code repeated the stable states in r²SCAN as single points on VASP's structures and spins, with its own PAW files and its own energies of the elements. It then searched each for a lower electronic state, with the spin free and the atoms held. The structures, the band edges, any change in a larger supercell and any hydrogen-like estimate are taken from the first calculation, so those aren't checked.", "formation_energy_from_the_elements_in_mid_gap": {"VASP_eV": -0.89, "dft_eV": -0.89, "difference_as_percent": -0.2}, "search_by_charge": {"+1": "It found no state more than 0.05 eV lower."}}}, "HSE06": {"method": {"name": "HSE06 supercell at one k-point, with the atoms relaxed from where r²SCAN left them after a search in PBEsol, and corrected for its size, with r²SCAN's changes of energy in a larger supercell of 175 atoms", "program": "Our DFT code, after the semilocal runs in VASP 6.6.1, with our own scripts for the search, the relaxations and the size correction", "known_error": "As it's run here, against 9 measured levels of interstitials (all in Si or Ge), this method was 0.13 eV off on average, or 12% of the gap (28% at worst), where guessing mid-gap is 26% off. Any that it didn't find in the gap (2) count as at its edge. That missed our pass mark, since it lacked over a fifth of the levels. It gave no value for 1 more. The tests of the method as it's run here weren't blind: the calculation, and our rules for which values count, were refined after results on those cases had been seen, though nothing was fitted to them."}, "values": {"host_band_gap_eV": 3.06, "stable_charges": [1, 0], "transition_levels": [{"charges": "+1/0", "rests_on": "a hydrogen-like model with r²SCAN's band mass", "above_valence_band_eV": 3.03, "below_conduction_band_eV": 0.03, "kind": "shallow donor"}]}}, "DD-RSH-CAM": {"method": {"name": "DD-RSH-CAM supercell at one k-point, with the atoms relaxed from where r²SCAN left them after a search in PBEsol, and corrected for its size, with r²SCAN's changes of energy in a larger supercell of 175 atoms", "program": "Our DFT code, after the semilocal runs in VASP 6.6.1, with our own scripts for the search, the relaxations and the size correction", "known_error": "As it's run here, against 9 measured levels of interstitials (all in Si or Ge), this method was 0.23 eV off on average, or 20% of the gap (54% at worst), and mostly too high, where guessing mid-gap is 26% off. Any that it didn't find in the gap (2) count as at its edge. That missed our pass mark, since it lacked over a fifth of the levels. It gave no value for 1 more. The tests of the method as it's run here weren't blind: the calculation, and our rules for which values count, were refined after results on those cases had been seen, though nothing was fitted to them."}, "values": {"host_band_gap_eV": 4.49, "stable_charges": [1, 0], "transition_levels": [{"charges": "+1/0", "rests_on": "a hydrogen-like model with r²SCAN's band mass", "above_valence_band_eV": 4.46, "below_conduction_band_eV": 0.03, "kind": "shallow donor"}]}}}, "agreement": "The functionals r²SCAN, HSE06 and DD-RSH-CAM agree that this defect can turn positive (a donor level), and that it is stable at a charge of +1 and 0. A level counts here however deep it is, and needn't dope the crystal. The one level that can be compared is (+1/0): r²SCAN, HSE06 and DD-RSH-CAM make it shallow by the same hydrogen-like model, and differ by under 1% of the gap. These results aren't independent: the hybrids start from r²SCAN's structures and spins, or from each other's, and try no other charge, and r²SCAN takes HSE06's band edges.", "formation_energy_from_the_elements_in_mid_gap": {"about": "The guest comes from its element at 0 K, and any atom that it replaces returns to its own, so no compound limits their chemical potentials. The Fermi level is in the middle of HSE06's gap, and each method has its own lowest charge there. The elements have r²SCAN's structures and magnetic orders in each method, but for weak moments and moves worth under 0.05 eV, and any change that r²SCAN found in a larger supercell is added in each. Unless it's noted otherwise, the r²SCAN and rev-vdW-DF2 values are VASP's, shifted by our DFT code's difference from it on single points in r²SCAN. The HSE06 value comes from the same code and supercells as its levels, with no dispersion forces. The rev-vdW-DF2 value comes from single points in VASP on r²SCAN's structures and spins, at each charge within 0.5 eV of the lowest in r²SCAN. HSE06's and rev-vdW-DF2's formation energies haven't been checked against measurements.", "r²SCAN": {"program": "VASP, shifted towards our DFT code", "charge": 1, "energy_eV": -0.89}, "HSE06": {"program": "our DFT code", "charge": 1, "energy_eV": -0.61, "by_charge_with_fermi_level_at_valence_band_top_eV": {"+1": -2.14}}, "rev-vdW-DF2": {"program": "VASP, shifted towards our DFT code", "charge": 1, "energy_eV": -0.68}, "agreement": {"on_the_sign": "they agree", "spread_eV": 0.28, "spread_as_percent_of_the_mean_size": 39}}, "explaining_quantities": {"about": "These are for the first supercell, and the charges that came out stable, except those whose energy is only an estimate. Each functional relaxes from the last one's structure, and stops once it's predicted to gain under 8 meV more (16 in r²SCAN, after its first step), so distances may be a few hundredths of an Å off its own minimum, or still the last one's. One k-point can split bonds that should be equal, by as much as 6% for a soft centre in a narrow gap, and so a splitting of that size doesn't show a real distortion. A guest's move off its site may be false too. Orbitals are Kohn–Sham ones at the supercell's one k-point, which misses the band edges, and count from that functional's own valence-band top with no correction for the cell's charge, so they aren't transition levels. The nearest atoms needn't all be bonded.", "host_band_edges_on_r²SCAN's_structure_with_the_mean_potentials_aligned": {"r²SCAN": {"valence_band_top_eV": 0.0, "conduction_band_bottom_eV": 1.76}, "HSE06": {"valence_band_top_eV": -0.96, "conduction_band_bottom_eV": 2.07}}, "host_static_permittivity_in_r²SCAN_principal_values": [9.4, 9.4, 13.0], "r²SCAN": {"moments_and_shares": "within VASP's atomic spheres", "by_charge": {"+1": {"no_atom_moved_in_this_functional": true, "nearest_atoms_Å": {"O": [2.15, 2.16, 2.17, 2.36, 2.37, 2.37], "Zn": [2.37, 2.37, 2.37]}, "largest_move_of_a_host_atom_Å": 0.25, "the_cell's_moment_μB": 0, "highest_filled_orbital": {"eV": -0.25, "percent_on_the_guest": 0}, "lowest_empty_orbital": {"eV": 2.68, "percent_on_the_guest": 1}}}}, "HSE06": {"moments_and_shares": "Hirshfeld's and Voronoi's, in our DFT code", "by_charge": {"+1": {"nearest_atoms_Å": {"O": [2.16, 2.17, 2.18, 2.38, 2.38, 2.38], "Zn": [2.36, 2.37, 2.37]}, "largest_move_of_a_host_atom_Å": 0.24, "the_cell's_moment_μB": 0, "highest_filled_orbital": {"eV": -0.22, "percent_on_the_guest": 0}, "lowest_empty_orbital": {"eV": 4.0, "percent_on_the_guest": 1}}}}, "DD-RSH-CAM": {"moments_and_shares": "Hirshfeld's and Voronoi's, in our DFT code", "by_charge": {"+1": {"nearest_atoms_Å": {"O": [2.16, 2.17, 2.17, 2.39, 2.39, 2.39], "Zn": [2.35, 2.35, 2.36]}, "largest_move_of_a_host_atom_Å": 0.23, "the_cell's_moment_μB": 0, "highest_filled_orbital": {"eV": -0.15, "percent_on_the_guest": 0}, "lowest_empty_orbital": {"eV": 5.47, "percent_on_the_guest": 1}}}}}, "structure": {"host": {"relaxed_in": "r²SCAN", "relaxed_by": "our DFT code", "cell": {"a": 3.311, "c": 25.765}, "sites": [["Zn", "3a", 0, 0, 0], ["In", "3a", 0, 0, 0.2157], ["Ga", "3a", 0, 0, 0.4317], ["O", "3a", 0, 0, 0.0977], ["O", "3a", 0, 0, 0.3553], ["O", "3a", 0, 0, 0.5074], ["O", "3a", 0, 0, 0.9235]], "starting_structure": "a calculated one from the Materials Project"}, "defect_in_r²SCAN": {"supercell_vectors_Å": [[-4.966, -8.601, 0.0], [4.966, -8.601, 0.0], [-1.655, -4.779, 8.588]], "the_16_nearest_atoms_from_the_guest_by_charge_Å": {"+1": [["O", 1.65, -0.95, -1.0], ["O", -1.66, -0.96, -1.0], ["O", 0.0, 1.92, -1.0], ["O", -1.61, 0.93, 1.46], ["O", 1.61, 0.93, 1.46], ["O", 0.0, -1.86, 1.46], ["Zn", -0.01, 2.13, 1.04], ["Zn", 1.85, -1.07, 1.04], ["Zn", -1.85, -1.06, 1.05], ["In", -1.69, 0.98, -2.14], ["In", -0.01, -1.95, -2.16], ["In", 1.68, 0.98, -2.17], ["O", 0.0, 0.0, -3.14], ["O", -1.68, -0.97, 3.39], ["O", 1.68, -0.97, 3.4], ["Zn", 3.29, 1.91, 0.93]]}}}, "notes": {"on all the methods": ["Charges from +1 to −1 were calculated, in a supercell of 63 atoms whose images lie 9.9 Å apart. There, at one mean-value k-point, away from Γ, VASP relaxed 45 defect structures with PBEsol, and then, with r²SCAN, the best at each charge that the defect held. A relaxation stops, often at its first step in the second functional, once it is predicted to gain under 4 meV more in the first or 8 meV in the second (16 after its first step), and that gain is counted. One that runs out of steps may have up to 50 meV left. The size correction (after Kumagai and Oba) uses a static permittivity of 9.4 to 13.0 by axis. Of the structures in PBEsol, 24 began from random places, at a charge of +1. An earlier best structure at each such charge was also relaxed further in PBEsol, towards a tolerance of 0.2 meV. Where PBEsol left other forms near the best there, the lowest few were relaxed in r²SCAN too. That stage found no clearly lower state that is counted.", "Only its likeliest places and some random ones were calculated, so a lower one may have been missed.", "A guest that takes a host atom's site, and leaves that atom between the others, can count as this defect too, but the search often misses such forms. The values aren't compared with those of the two as separate defects, which may cost less.", "Only the nearest neighbours are listed, so longer bonds may be left out.", "Every value leaves out spin–orbit coupling, which in r²SCAN narrows the host's gap by 0.02 eV (1%).", "The host was relaxed with its symmetry kept. On a coarser k-mesh that both codes took, VASP's gap with the supercell's PAW files differs from our DFT code's in HSE06 by −0.051 eV (−1.7%), and in DD-RSH-CAM by −0.065 eV (−1.5%). The conduction-band bottom is set by our DFT code's gap, so depths below it from VASP's cells would change by as much against VASP's own.", "DD-RSH-CAM's share of exact exchange comes from the electronic permittivity in r²SCAN, and wasn't made self-consistent. Fitted to the screening in the random-phase approximation on r²SCAN's bands, its inverse range is 1.45 Å⁻¹.", "The search can still miss a lower structure. In 91 settled defects of a random sample, twelve further random starting structures at each charge that they held lowered the least energy at some Fermi level by over 0.1 eV in 11, in r²SCAN's first supercell. The median of those falls was 0.4 eV (17% of the gap), and the largest 1.9 eV. Counting unstable charges too, 27 of 424 states fell by over 0.1 eV. This record's search had one more round than was tested there, and how often that still misses a structure wasn't measured.", "To scale any error here, 0.1 eV is 3.3% of this crystal's gap in HSE06. The tests and other runs of ours that the methods' notes cite mostly used earlier builds of the programs."], "on r²SCAN": ["Aligned by the mean electrostatic potential, HSE06's valence-band top lies 0.96 eV below r²SCAN's, and its conduction-band bottom 0.32 eV above r²SCAN's, whose gap is 1.76 eV with the supercell's settings. Unless it is said below, a deep level stays put while those edges move, so its depth changes by that edge's shift.", "With r²SCAN, VASP also relaxed the states that are stable or nearly so in a larger supercell, of 175 atoms whose images lie 12.8 Å apart, and corrected them likewise. That changed their energies by −0.12 eV at +1. The results include those changes, while the structures are the first cell's. Any other charge takes the change of the nearest one that was repeated. Counting from the valence-band top, the first cell alone gave (+1/0) shallow, about 0.029 eV from the conduction-band bottom by a hydrogen-like model. A still larger cell might move the formation energy by up to as much again, either way.", "The level (+1/0) is shallow: no deeper state of its electron was found by a search that began in PBEsol, and a hydrogen-like model with a calculated band mass of 0.23 free-electron masses binds it by roughly 0.029 eV.", "At a charge of +1, it has 6 O at 2.15 to 2.37 Å and 3 Zn at 2.37 Å.", "These energies put the crystal 22 meV per atom above its competing phases of other formulas, which is within the functional's error, so it is taken as level with them, which narrows the chemical potentials' range or fixes them. From its element at 0 K, whatever else that would form, it costs 1.36 eV less.", "O₂ is taken as no richer than at 1000 K and 1 bar, and all else is at 0 K. With the Fermi level less than 1.05 eV above the valence-band top its energy is below zero, so it would form until it had pushed the Fermi level back.", "HSE06 often makes so wide a gap too narrow, by a few tenths of an eV or, in the widest, by over 2 eV, so levels may lie further from one edge or both than is given, and one just inside the true gap may be missed. The edges' error also passes into the formation energies of charged states, and of those with a shallow or localised carrier.", "The chemical potentials rest on energies at 0 K in r²SCAN, by our DFT code, of the elements, the host and any competing phases, each relaxed within its symmetry and searched for lower magnetic states in small cells. Those phases were picked from lists of known and predicted crystals by earlier calculations and learned potentials' estimates, so one may have been missed. Unmeasured cells that seem to be only the host with a little of the guest weren't counted.", "The potentials depend on a compound of which our lists have no measured structure. If it isn't really so stable, the defect would usually cost less."], "on HSE06": ["Our DFT code then relaxed the perfect cell and two of the defect's structures in HSE06, on the same lattice. The perfect cell's atoms moved by up to 0.01 Å, which gained 0.01 eV, and the defect's structures were given the same moves beforehand. The valence-band top and the gap of 3.06 eV are HSE06's by our DFT code for the crystal's own cell, whose atoms were relaxed likewise, but on a k-mesh and with its symmetry kept. That widened the gap by 0.03 eV.", "At each structure's end our DFT code searched for a lower electronic state, with the net spin free. The atoms were held in that search, so it can miss a state that is lower only once they have moved. For the states that count it found none more than 0.03 eV lower.", "With r²SCAN, VASP also relaxed the states that are stable or nearly so in a larger supercell, of 175 atoms whose images lie 12.8 Å apart, and corrected them likewise. That changed their energies by −0.12 eV at +1. HSE06 wasn't run in that cell, and its energies at those charges are given the same changes. Any other charge takes the change of the nearest one that was repeated.", "As the Fermi level rises through the gap, the defect's charge goes from +1 to 0. (+1/0) is shallow: no deeper state of its electron was found, and a hydrogen-like model with a calculated band mass of 0.23 free-electron masses binds it by roughly 0.029 eV. No negative state was found to be stable in the gap.", "Counting from the valence-band top, the study from r²SCAN's energies, in HSE06's gap of 3.03 eV on r²SCAN's structure, has (+1/0) shallow, about 0.029 eV from the conduction-band bottom by a hydrogen-like model.", "At a charge of +1, it has 6 O at 2.16 to 2.38 Å and 3 Zn at 2.36 Å.", "In HSE06 some of the charge is in a band at a charge of 0, so that state is left out.", "The defect's own relaxation in HSE06 gained 0.02 eV at +1.", "These further numbers aren't settled. A state at a charge of 0 isn't counted, since some of the charge is in a band. If it is counted, then by HSE06's own states, at +1 and 0, (+1/0) lies 0.62 eV inside the conduction band. The energy of so spread an electron depends on the cell. At its one k-point, the perfect crystal's lowest empty level lies 0.98 eV above the conduction-band bottom, and the electron gains up to 0.18 eV by exchange with itself.", "A shallow level's depth isn't the hybrid's own, since the model takes the mass and permittivity that the study in r²SCAN used. HSE06 often makes so wide a gap too narrow, by a few tenths of an eV or, in the widest, by over 2 eV, so levels may lie further from one edge or both than is given, and one just inside the true gap may be missed."], "on DD-RSH-CAM": ["Our DFT code then relaxed the perfect cell and two of the defect's structures in DD-RSH-CAM, on the same lattice. The perfect cell's atoms moved by up to 0.02 Å, which gained 0.05 eV, and the defect's structures were given the same moves beforehand. The valence-band top and the gap of 4.49 eV are DD-RSH-CAM's by our DFT code for the crystal's own cell, whose atoms were relaxed likewise, but on a k-mesh and with its symmetry kept. That widened the gap by 0.06 eV. DD-RSH-CAM's share of exact exchange falls from 100% at short range to 24% at long range, which is the inverse of the crystal's electronic permittivity, and is half way between at 0.3 Å.", "At each structure's end our DFT code searched for a lower electronic state, with the net spin free. The atoms were held in that search, so it can miss a state that is lower only once they have moved. For the states that count it found none more than 0.03 eV lower.", "With r²SCAN, VASP also relaxed the states that are stable or nearly so in a larger supercell, of 175 atoms whose images lie 12.8 Å apart, and corrected them likewise. That changed their energies by −0.12 eV at +1. DD-RSH-CAM wasn't run in that cell, and its energies at those charges are given the same changes. Any other charge takes the change of the nearest one that was repeated.", "As the Fermi level rises through the gap, the defect's charge goes from +1 to 0. (+1/0) is shallow: no deeper state of its electron was found, and a hydrogen-like model with a calculated band mass of 0.23 free-electron masses binds it by roughly 0.029 eV. No negative state was found to be stable in the gap.", "Counting from the valence-band top, the study from r²SCAN's energies, in HSE06's gap of 3.0 eV, has (+1/0) shallow, about 0.029 eV from the conduction-band bottom by a hydrogen-like model.", "At a charge of +1, it has 6 O at 2.16 to 2.39 Å and 3 Zn at 2.35 Å.", "In DD-RSH-CAM some of the charge is in a band at a charge of 0, so that state is left out.", "The defect's own relaxation in DD-RSH-CAM gained 0.03 eV at +1.", "These further numbers aren't settled. A state at a charge of 0 isn't counted, since some of the charge is in a band. If it is counted, then by DD-RSH-CAM's own states, at +1 and 0, (+1/0) lies 0.33 eV inside the conduction band. The energy of so spread an electron depends on the cell. At its one k-point, the perfect crystal's lowest empty level lies 1.03 eV above the conduction-band bottom, and the electron gains up to 0.48 eV by exchange with itself.", "A shallow level's depth isn't the hybrid's own, since the model takes the mass and permittivity that the study in r²SCAN used. In our tests on oxides of Zn, Cd or main-group metals, DD-RSH-CAM's gap was usually wider than the measured one, in nine of them by 0.7 eV on average. So this gap may be too wide, and levels may lie nearer one edge or both than is given."]}, "run_times": ["HSE06 single point, with a search for lower states, in our DFT code (63 atoms): 162 s on 8 vCPUs (AMD EPYC).", "HSE06 relaxation, with a search for lower states, in our DFT code (63 atoms): 95 s on 8 vCPUs (AMD EPYC).", "HSE06 band edges of the host in our DFT code (7 atoms): 11 s on 16 vCPUs (AMD EPYC).", "HSE06 relaxation of the host's own cell in our DFT code (7 atoms): 36 s on 8 vCPUs (AMD EPYC).", "HSE06 band edges of the host in our DFT code (7 atoms): 19 s on 8 vCPUs (AMD EPYC).", "HSE06 relaxation, with a search for lower states, in our DFT code, 2 runs (64 atoms): 16 to 26 s each on one H200.", "DD-RSH-CAM single point, with a search for lower states, in our DFT code (63 atoms): 220 s on 8 vCPUs (AMD EPYC).", "DD-RSH-CAM relaxation, with a search for lower states, in our DFT code (63 atoms): 203 s on 8 vCPUs (AMD EPYC).", "DD-RSH-CAM band edges of the host in our DFT code (7 atoms): 19 s on 16 vCPUs (AMD EPYC).", "DD-RSH-CAM relaxation of the host's own cell in our DFT code (7 atoms): 60 s on 8 vCPUs (AMD EPYC).", "DD-RSH-CAM band edges of the host in our DFT code (7 atoms): 63 s on 8 vCPUs (Intel Xeon).", "DD-RSH-CAM relaxation, with a search for lower states, in our DFT code (64 atoms): 21 s on one H100.", "DD-RSH-CAM relaxation, with a search for lower states, in our DFT code (64 atoms): 31 s on one H200.", "HSE06 single point of a reference in our DFT code (1 atoms): 18 s on 8 vCPUs (AMD EPYC).", "r²SCAN single point, with a search for lower states, in our DFT code, 2 runs (63 to 64 atoms): 27 to 34 s each on 8 vCPUs (AMD EPYC).", "r²SCAN single point of a reference in our DFT code (1 atoms): 4 s on 8 vCPUs (AMD EPYC)."]}